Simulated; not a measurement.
{"material": "A free film of monoclinic (P2₁/c) ZrO2 with (011) faces, 8 layers of cations thick, at its crystal's own lattice, with 3 × (HF taken up) on each face of the cell", "series": ["A free film of monoclinic (P2₁/c) ZrO2 with (011) faces, 8 layers of cations thick, at its crystal's own lattice, with both faces ended alike. What changes is the ending.", "A free film of a compound in the phase monoclinic (P2₁/c) with (011) faces, 8 layers of cations thick, at its crystal's own lattice, with 3 × (HF taken up) on each face of the cell. What changes is the compound.", "A free film of monoclinic (P2₁/c) ZrO2 with (011) faces, 8 layers of cations thick, at its crystal's own lattice, with n × (HF taken up) on each face of the cell. What changes is the number n.", "A free film of ZrO2 with faces that come from the fluorite cube's {110}, 8 layers of cations thick, at its crystal's own lattice, with 3 × (HF taken up) on each face of the cell. What changes is the phase and its face."], "method": "Plane-wave PAW DFT in VASP 6.6.1, with static nuclei and a 600 eV cutoff, on a neutral periodic film of Zr16O32F6H6 with 14 Å of vacuum and a dipole correction. It was cut from the crystal's r²SCAN+rVV10 structure (indexed on a cell of 5.130, 5.234 and 5.291 Å at 90.0°, 99.1° and 90.0°), with a face of 5.130 × 7.442 Å at 83.5°. Energies are on a 3×1 k-mesh that is shifted off Γ. Levels are on a 2×2 one with Γ, which can miss a band's edge, and so are HSE06's energies, as differences from r²SCAN+rVV10's. One-shot HSE06 is HSE06's energy and levels on r²SCAN+rVV10's orbitals, without self-consistency. There is no vibrational energy, substrate or electrode. The learned potential PET-MAD, with an electrostatic term of ours, relaxed 752 arrangements of a face on 1 cut of the crystal, with the inside held, and then 48 whole films. With its steps, r²SCAN+rVV10 relaxed 3 structures, and this is the lowest that keeps the phase. The others ended +0.00 and +0.13 eV from it. No larger cell was searched, and no other phase unless the film fell into it. Every atom was free, with no symmetry. The other functionals' values are single points on that structure and on its crystal's. By our own marks, a film keeps its phase if at most a twentieth of its middle layers' bonds break, as few are new, and as vectors they lie within 0.42 Å of the crystal's on average. A bond that moves by over 1.2 Å counts as broken.", "known_errors": ["We have no measured energy for this sort of ending.", "The crystals' ionisation energies in HSE06, one-shot or self-consistent, against 9 from photoemission on oxides and GaN: 7% off on average (our mark is 10%), and 3 are too large in size; the changes between them are 71% off (mark 50%), and 24 of 27 go the right way. This missed our marks.", "A search with twice the effort, from another seed, found a lower form, by over 0.02 J/m², in 3 of 34 films with an ending or moved ions that keep their phase. The largest gain was 0.09 J/m², or 8% of their mean surface energy.", "The records give the forms so found, but a film with no such start may have missed as much.", "With hydrogen on the faces, the levels depend on which of several nearly tied arrangements is lowest. In 33 of our first 94 watered films with several forms, those within 0.1 eV of each other differed by over 0.5 eV in the vacuum's step, and by up to 1.9 eV, or 30% of an ionisation energy.", "In PBEsol, Quantum ESPRESSO's energies for each area differ from VASP's by 1.1% on average, in 82 of our bare films.", "On average over the 319 of our bare ZrO2 films that had both, one-shot HSE06 differs from self-consistent HSE06 by 0.2% in the energy for each area, +0.05 eV (+0.6%) in the ionisation energy and +0.12 eV (+2.4%) in the gap."], "thickness_at_the_crystal's_density_nm": 1.48, "r²SCAN+rVV10_phase": "Of the 78 bonds that its middle has as cut, it has broken 0, and it has made 0 new. As vectors they lie 0.16 Å from the crystal's. The coordination there is 6.6. So it keeps its phase.", "energies": {"about": "The film's energy over that of its crystal and the gases, for the area of its two faces, so it's their mean. The cell takes up 6 HF, as free molecules at 0 K.", "surface_energy_J_per_m2": {"r²SCAN+rVV10": -0.868, "r²SCAN": -0.963, "PBEsol": -0.866, "LDA": -1.046, "one-shot HSE06": -0.87}, "the_compound's_usual_phase": "monoclinic (P2₁/c)", "the_film's_energy_over_that_phase's_crystal_and_the_gases_meV_per_cation": {"r²SCAN+rVV10": -256.9, "r²SCAN": -285.0, "PBEsol": -256.2, "LDA": -309.4, "one-shot HSE06": -257.4}, "coverage": "7.91 × (HF taken up) per nm²", "energy_of_the_change_from_the_bare_film_eV": {"for": "each (HF taken up)", "r²SCAN+rVV10": -2.107, "r²SCAN": -2.014, "PBEsol": -1.859, "LDA": -2.158, "one-shot HSE06": -1.859, "methods_agree_on_the_sign": "yes"}}, "r²SCAN+rVV10_stress": {"about": "The film's stress beyond its crystal's, as the mean of its two faces. It's positive where a face would shrink, and x is along the cell's first axis.", "surface_stress_N_per_m": {"xx": -0.45, "yy": 0.41, "xy": 0.38}}, "levels_eV": {"the_top's_vacuum_over_the_bottom's": {"r²SCAN+rVV10": 0.0, "r²SCAN": 0.0, "PBEsol": 0.0, "LDA": 0.0}, "about_the_edges": "Against the vacuum beside each face. The film's own edges are its last filled and first empty levels, wherever in the film they lie. The crystal's edges are those of the bulk, placed by the mean potential at the middle layers' cations, so they leave out surface states and confinement.", "the_film's_own_edges": {"r²SCAN+rVV10": {"top": {"ionisation_energy": 7.93, "electron_affinity": 3.49}, "bottom": {"ionisation_energy": 7.93, "electron_affinity": 3.49}, "gap": 4.44}, "one-shot HSE06": {"top": {"ionisation_energy": 8.67, "electron_affinity": 3.04}, "bottom": {"ionisation_energy": 8.67, "electron_affinity": 3.04}, "gap": 5.63}}, "the_crystal's_edges": {"r²SCAN+rVV10": {"top": {"ionisation_energy": 7.84, "electron_affinity": 3.69}, "bottom": {"ionisation_energy": 7.84, "electron_affinity": 3.7}, "gap": 4.15}, "one-shot HSE06": {"top": {"ionisation_energy": 8.57, "electron_affinity": 3.26}, "bottom": {"ionisation_energy": 8.57, "electron_affinity": 3.26}, "gap": 5.31}}, "change_in_the_crystal's_ionisation_energy_from_the_bare_film_as_the_faces'_mean": {"r²SCAN+rVV10": 1.55, "one-shot HSE06": 1.55, "methods_agree_on_the_sign": "yes"}}, "r²SCAN+rVV10_structure": {"about": "Coordinations are Hoppe's effective ones, with their weighted bond lengths. An anion's charge is Bader's, with its hydrogens'. A face's anions are those down to 1.2 Å under its outer layer of cations.", "space_group_within_0.05_A": "P-1", "its_cut_leaves_two_like_faces": true, "the_crystal": {"coordination": 6.7, "bond_A": 2.143, "bader_charge_e": 2.67, "anions": ["4 O on 3 cations at 2.10 Å, -1.31 e", "4 O on 4 cations at 2.21 Å, -1.36 e"]}, "layers_of_cations_from_the_top": {"coordination": [6.4, 6.5, 6.6, 6.6, 6.6, 6.6, 6.5, 6.4], "bond_A": [2.112, 2.127, 2.139, 2.136, 2.136, 2.139, 2.127, 2.112], "bader_charge_e": [2.74, 2.68, 2.67, 2.67, 2.67, 2.67, 2.68, 2.74]}, "spacings_between_them_A": [1.618, 2.107, 1.599, 2.124, 1.6, 2.107, 1.619], "their_changes_from_the_crystal's_percent": [4.3, -1.8, 3.0, -1.0, 3.1, -1.8, 4.4], "each_face's_anions_and_any_foreign_ones_inside": {"top": ["2 F on 1 cation at 1.98 Å, -0.74 e", "1 F on 2 cations at 2.14 Å, -0.77 e", "3 O on 3 cations at 2.09 Å, -1.31 e", "1 OH on 3 cations at 2.29 Å, -0.69 e", "1 OH2 on 1 cation at 2.31 Å, +0.05 e"], "bottom": ["2 F on 1 cation at 1.98 Å, -0.74 e", "1 F on 2 cations at 2.14 Å, -0.77 e", "3 O on 3 cations at 2.09 Å, -1.31 e", "1 OH on 3 cations at 2.29 Å, -0.69 e", "1 OH2 on 1 cation at 2.31 Å, +0.06 e"]}, "cell_A": [[5.13, 0.0, 0.0], [0.84, 7.395, 0.0], [0.0, 0.0, 31.0]], "fractional_positions": {"H": "0.8617 0.6744 0.7746; 0.0564 0.8194 0.7673; 0.9940 0.0993 0.7393; 0.9341 0.4016 0.2607; 0.8720 0.6814 0.2327; 0.0666 0.8264 0.2254", "O": "0.8692 0.8013 0.7683; 0.8776 0.0943 0.7149; 0.7473 0.6216 0.6979; 0.4074 0.1382 0.6887; 0.2855 0.8181 0.6741; 0.9094 0.3392 0.6525; 0.8206 0.8832 0.6459; 0.4170 0.4506 0.6411; 0.3433 0.0177 0.5987; 0.9452 0.6069 0.5943; 0.8600 0.1338 0.5865; 0.4765 0.6569 0.5668; 0.3695 0.3325 0.5536; 0.9922 0.8560 0.5326; 0.8985 0.3848 0.5262; 0.5100 0.9723 0.5210; 0.4184 0.5284 0.4790; 0.0299 0.1159 0.4738; 0.9362 0.6448 0.4674; 0.5588 0.1683 0.4464; 0.4518 0.8438 0.4332; 0.0683 0.3670 0.4136; 0.9831 0.8939 0.4057; 0.5850 0.4830 0.4013; 0.5112 0.0502 0.3589; 0.1076 0.6175 0.3541; 0.0188 0.1616 0.3474; 0.6426 0.6826 0.3259; 0.5207 0.3625 0.3112; 0.1809 0.8791 0.3020; 0.0506 0.4065 0.2851; 0.0591 0.6995 0.2317", "F": "0.6923 0.3841 0.7630; 0.3458 0.8935 0.7595; 0.2439 0.4944 0.7179; 0.6842 0.0063 0.2821; 0.5825 0.6070 0.2406; 0.2365 0.1167 0.2370", "Zr": "0.5986 0.8847 0.7104; 0.6146 0.3593 0.7017; 0.0730 0.6121 0.6586; 0.1020 0.0723 0.6491; 0.6718 0.4054 0.5913; 0.6885 0.8675 0.5804; 0.1611 0.1237 0.5390; 0.1712 0.5826 0.5295; 0.7573 0.9182 0.4705; 0.7673 0.3770 0.4610; 0.2397 0.6333 0.4196; 0.2566 0.0954 0.4088; 0.8261 0.4285 0.3509; 0.8552 0.8887 0.3414; 0.3135 0.1415 0.2983; 0.3295 0.6161 0.2896"}}, "run_times": ["a crystal's r²SCAN+rVV10 relaxation in VASP, with steps from PET-MAD, 10 runs (12 to 24 atoms): 274 to 1,537 s each on 16 vCPUs (AMD EPYC, Intel Xeon).", "a search of the faces with the learned potential PET-MAD, 5 runs (48 to 60 atoms): 86 to 638 s each on 16 vCPUs (AMD EPYC, Intel Xeon).", "a film's r²SCAN+rVV10 relaxation in VASP, with steps from PET-MAD, 5 runs (48 to 60 atoms): 653 to 2,117 s each on 16 vCPUs (AMD EPYC, Intel Xeon).", "relaxations with the learned potential PET-MAD, 3 runs (48 to 60 atoms): 30 to 54 s each on 8 vCPUs (AMD EPYC, Intel Xeon).", "a film's single points in VASP, in r²SCAN+rVV10, r²SCAN, PBEsol and the LDA, with Bader's charges by critic2, 2 runs (48 to 60 atoms): 1,017 to 1,157 s each on 16 vCPUs (AMD EPYC).", "a film's one-shot HSE06 single point in VASP, after one in r²SCAN+rVV10, 2 runs (48 to 60 atoms): 877 to 1,073 s each on 16 vCPUs (AMD EPYC).", "a crystal's single points in VASP, in r²SCAN+rVV10, r²SCAN, PBEsol and the LDA, with Bader's charges by critic2 (12 atoms): 224 s on 8 vCPUs (AMD EPYC).", "a crystal's one-shot HSE06 single point in VASP, after one in r²SCAN+rVV10, 2 runs (12 atoms): 176 to 197 s each on 8 vCPUs (AMD EPYC).", "a crystal's single points in VASP, in r²SCAN+rVV10, r²SCAN, PBEsol and the LDA, with Bader's charges by critic2 (12 atoms): 179 s on 16 vCPUs (AMD EPYC).", "a film's HSE06 single point in VASP, after one in r²SCAN+rVV10 (48 atoms): 4,345 s on 32 vCPUs (AMD EPYC).", "a crystal's HSE06 single point in VASP, after one in r²SCAN+rVV10 (12 atoms): 1,175 s on 32 vCPUs (AMD EPYC).", "a crystal's r²SCAN+rVV10 relaxation in VASP, with steps from PET-MAD, 2 runs (12 atoms): 330 to 446 s each on 8 vCPUs (Intel Xeon).", "a molecule's r²SCAN+rVV10 relaxation in VASP, and its single points in the other functionals (2 atoms): 496 s on 16 vCPUs (AMD EPYC)."]}